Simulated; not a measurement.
{"formula": "CsMnP4O12", "space_group": "P2_1", "property": "electronic permittivity and Born charges", "method": {"name": "HSE06 perturbation theory, with the ions held, on the structure from r²SCAN+U (U = 1.7 eV on Mn), in its magnetic order", "program": "dft", "known_error": "In our tests of HSE06 on 15 magnetic insulators, beside four in which it gave no value or didn't finish, the electronic permittivity was typically 6% from the measured one, and no crystal's mean error was much over 10%, except in two compounds of Eu, whose values were 20 and 51% too high."}, "notes": ["The indices and the reflectance, at normal incidence, hold well below the gap and above the vibrations, and the polarisability is by Clausius and Mossotti's relation. A single permittivity is a mean over directions, and the single index and the reflectance follow from the mean electronic permittivity. The principal indices are listed lowest first, and the birefringence is their spread.", "Tensors have x along a and y in the plane of a and b, and a Born tensor is that of the atom at its site's listed position, with a row for each direction of the field. An element's sites are numbered in the structure's order.", "The structure's stability wasn't tested in HSE06.", "The remaining notes are on the crystal's structure and ground state.", "In our tests on oxides, the gap in r²SCAN with a U missed measured ones by 0.5 eV on average, and was about as often too wide as too narrow.", "r²SCAN+U can choose the wrong magnetic order, or give one to a crystal that really has none."], "caution": "The crystal's structure or ground state is in some doubt; see the notes after the results.", "values": {"electronic_permittivity": 2.58, "refractive_index": 1.61, "principal_refractive_indices": [1.589, 1.59, 1.64], "birefringence": 0.051, "reflectance_below_the_gap": 0.054, "electronic_polarisability_Å3_per_formula_unit": 21.4, "electronic_permittivity_tensor": [[2.59, 0, 0.08], [0, 2.52, 0], [0.08, 0, 2.62]], "born_charges_e": [{"site": "Cs", "mean": 1.38, "tensor": [[1.35, -0.02, -0.19], [-0.07, 1.39, 0.08], [-0.13, 0.03, 1.41]]}, {"site": "Mn", "mean": 3.41, "tensor": [[3.86, -0.04, 0.64], [0.62, 2.97, 0.44], [0.56, 0.48, 3.39]]}, {"site": "P1", "mean": 3.64, "tensor": [[3.29, 0.07, 0.56], [-0.06, 3.39, 0.36], [0.16, -0.34, 4.23]]}, {"site": "P2", "mean": 3.64, "tensor": [[3.35, -0.17, 0.28], [0.19, 3.33, 0.03], [0.97, -0.8, 4.24]]}, {"site": "P3", "mean": 3.88, "tensor": [[3.83, -0.45, 0.02], [0.2, 4.42, 0.05], [-0.18, 0.04, 3.41]]}, {"site": "P4", "mean": 3.79, "tensor": [[3.82, -0.57, -0.11], [0.21, 4.35, -0.2], [-0.19, 0, 3.19]]}, {"site": "O1", "mean": -1.72, "tensor": [[-1.48, -0.23, -0.95], [-0.3, -1.02, -0.49], [-1.01, -0.43, -2.66]]}, {"site": "O2", "mean": -1.68, "tensor": [[-1.17, 0.33, -0.77], [0.27, -1.42, 0.57], [-0.57, 0.79, -2.46]]}, {"site": "O3", "mean": -1.33, "tensor": [[-1.28, -0.38, 0.12], [-0.31, -1.49, 0.23], [0.2, 0.27, -1.24]]}, {"site": "O4", "mean": -1.59, "tensor": [[-2.23, -0.41, 0.27], [-0.46, -1.49, 0.04], [0.33, -0.01, -1.04]]}, {"site": "O5", "mean": -1.55, "tensor": [[-2.2, 0.35, 0.3], [0.44, -1.45, -0.06], [0.32, -0.01, -1.01]]}, {"site": "O6", "mean": -1.69, "tensor": [[-2.24, 0.89, -0.37], [0.94, -1.78, 0.32], [-0.36, 0.27, -1.05]]}, {"site": "O7", "mean": -1.7, "tensor": [[-2.24, -0.88, -0.36], [-0.96, -1.81, -0.29], [-0.36, -0.25, -1.04]]}, {"site": "O8", "mean": -1.33, "tensor": [[-1.19, 0.18, 0.14], [0.11, -1.24, -0.32], [-0.04, -0.19, -1.56]]}, {"site": "O9", "mean": -1.96, "tensor": [[-1.14, 0.09, 0], [0, -3.88, 0.13], [-0.02, 0.08, -0.86]]}, {"site": "O10", "mean": -1.83, "tensor": [[-1.41, -0.86, -0.69], [-0.72, -1.81, -0.71], [-1.04, -1.18, -2.27]]}, {"site": "O11", "mean": -1.64, "tensor": [[-1.63, -0.29, 0.61], [-0.38, -1.12, 0.48], [0.73, 0.29, -2.17]]}, {"site": "O12", "mean": -1.72, "tensor": [[-1.31, 0.41, 0.49], [0.54, -1.33, -0.66], [0.62, -0.6, -2.51]]}]}, "structure": {"cell": {"a": 5.242, "b": 13.626, "c": 7.447, "beta": 102.32}, "sites": [["Cs", "2a", 0.1137, -0.0011, 0.3323], ["Mn", "2a", 0.0021, 0.2653, 0.0141], ["P", "2a", 0.2896, 0.6796, 0.3617], ["P", "2a", 0.3654, 0.3213, 0.4037], ["P", "2a", 0.4964, 0.9052, 0.9277], ["P", "2a", 0.5004, 0.6254, 0.0532], ["O", "2a", 0.1268, 0.2807, 0.2739], ["O", "2a", 0.135, 0.7602, 0.2456], ["O", "2a", 0.1594, 0.5904, 0.404], ["O", "2a", 0.2387, 0.897, 0.9769], ["O", "2a", 0.2467, 0.1327, 0.0038], ["O", "2a", 0.2736, 0.6817, 0.9394], ["O", "2a", 0.284, 0.3433, 0.9666], ["O", "2a", 0.337, 0.3757, 0.5675], ["O", "2a", 0.3967, 0.5147, 0.0425], ["O", "2a", 0.4431, 0.7283, 0.5477], ["O", "2a", 0.4684, 0.153, 0.7362], ["O", "2a", 0.4702, 0.8871, 0.7134]], "relaxed_in": "r²SCAN+U (U = 1.7 eV on Mn)", "starting_structure": "a measured one from the Crystallography Open Database"}, "ground_state": {"method": "r²SCAN+U", "program": "dft", "energy_above_hull_meV_per_atom": 0, "magnetic_order": "ferromagnetic", "kind_of_order_is_decided_in_this_method": false}, "notes_on_the_results": {"notes": ["The remaining notes are on the crystal's structure and ground state.", "The magnetic order is undecided, since the lowest states are too close to rank with confidence."]}, "run_times": {"this_property": ["HSE06 single point (36 atoms, 12 k-points, spin-polarised): 5.2 min on 16 vCPUs (AMD EPYC).", "HSE06 DFPT permittivity and Born charges with their ground state (36 atoms, 12 k-points, further k-points of its own for the field's response, spin-polarised): 7.4 min on 32 vCPUs (AMD EPYC).", "Together these used 5.3 vCPU-hours."]}}